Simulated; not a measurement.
{"formula": "Cu2Ag5Au4", "space_group": "P2/m", "property": "Bader charges", "method": {"name": "r²SCAN, with Bader's analysis of the density", "program": "our DFT code", "known_error": "In our tests on over 100 crystals, our DFT code's and VASP's mean charges of an element differed by 0.01 e in the median, and by about 0.3 e at most, in perchlorates, where our DFT code's match a calculation with all the electrons."}, "notes": ["A Bader charge is not an oxidation state: in a salt it's usually smaller, and in an alloy it also counts how the atoms share the space.", "Our own script averages the atoms' charges, and gives any maximum of the density on a bond between two like atoms of a non-metal or metalloid to those atoms.", "Electrons between the atoms, as in an electride, count as an atom's unless the density has a maximum there.", "The values leave out spin–orbit coupling."], "structure": {"cell": {"a": 7.252, "b": 2.86, "c": 8.9, "beta": 94.52}, "sites": [["Cu", "2m", 0.4274, 0, 0.369], ["Ag", "1a", 0, 0, 0], ["Ag", "2m", 0.0482, 0, 0.3253], ["Ag", "2m", 0.3357, 0, 0.8559], ["Au", "2n", 0.2613, 0.5, 0.5738], ["Au", "2n", 0.3058, 0.5, 0.1348]], "relaxed_in": "r²SCAN", "starting_structure": "a calculated one from the Alexandria database"}, "values": {"mean_charges_e": {"Cu": 0.29, "Ag": 0.16, "Au": -0.35}, "mean_basin_volumes_Å3": {"Cu": 11.2, "Ag": 17.0, "Au": 19.2}}, "ground_state": {"method": "r²SCAN", "program": "our DFT code", "energy_above_hull_meV_per_atom": 37, "magnetic_order": "none"}, "run_times": {"this_property": ["Our DFT code, r²SCAN single point with Bader charges (11 atoms, 480 k-points): 22 s on 16 vCPUs (AMD EPYC)."]}}